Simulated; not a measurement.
{"material": "amorphous Ta₁O₁.₅₂N₀.₆₅ on 4H-SiC", "family": "amorphous insulators on GaN and silicon carbide", "design": {"channel": "4H-SiC", "host": "Ta", "guest": null, "share": 0.3, "nitrogen": 0.3}, "what": "one periodic stack of amorphous Ta₁O₁.₅₂N₀.₆₅ and 4H-SiC(0001), with two interfaces", "formula": "Ta30C120H24N22O54Si120", "method": "Quenched from the melt with the learned potential PET-MAD, and partly relaxed in r²SCAN with the channel's inner planes held. The barriers use this stack's line-up, HSE06 edges for the channel, and dielectric-dependent PBE0 edges for the vibrating glass. The channel is two mirrored halves, whose backs are capped with hydrogen and face each other across a gap.", "check_against_measurements": {"summary": "Barriers for holes were compared with 18 photoemission values from three groups, mostly of simple oxides on GaN. A change of insulator within one group's values was 0.63 eV off, against 1.03 eV for predicting no change, but among the metal oxides alone it was hardly better than predicting no change. Barriers for electrons failed the same check (1.6 eV off, no better than no change), and oxynitrides, the interface's own dipole and the other properties are unchecked.", "properties": {"barrier for holes": {"bar": "missed, with an error in a change of 0.63 eV, where 0.5 was allowed and predicting no change gives 1.03", "least_change_taken_as_resolved": "0.65 eV"}}, "failed": {"barrier for electrons": "an error in a change of 1.63 eV, against a bar of 0.50 and 1.60 for predicting no change"}}, "known_limit": "Against 12 measured cases on GaN and SiC, ten of this method's conduction edges were within about 0.8 eV, as often high as low. MgO's was about 3 eV too low, and that of an oxide of Al and Ti 1.5 eV too high. So a change in the barrier for electrons between insulators was no better than predicting none.", "caveats": ["By our own rule, a cell is partly crystallised if its cations' strongest Bragg peak is over half a perfect crystal's. Glassy ones have 0.15 to 0.4 of it, and some lie between.", "The hybrid's gaps of these glasses can miss those of real films by about 2 eV either way. Silica's is 9.9 eV against a measured 8.9 (Afanas'ev and Stesmans, 2000), and MgO's barriers on GaN are 2.3 eV for holes and 0.1 for electrons, against a measured 1.2 and 2.8 (Supardan and colleagues, 2019)."], "quench_ps": 13.8, "partly_crystallised": false, "strongest_bragg_peak_of_the_cations": 0.37, "barriers_ev": {"electrons": -0.135, "holes": 0.813}, "r2scan_gap_at_one_k_point_ev": 2.212, "largest_force_left_ev_angstrom": 0.055, "structure_from_learned_potential": {"lattice_angstrom": [[9.228, 5.328, 0.0], [-9.228, 5.328, 0.0], [0.0, 0.0, 43.402]], "sites_fractional": [["Si", 0.004, 0.5031, 0.6295], ["Si", 0.1752, 0.8404, 0.6297], ["Si", 0.0016, 0.0019, 0.6313], ["Si", 0.1651, 0.3313, 0.6321], ["Si", 0.335, 0.6613, 0.635], ["Si", 0.3353, 0.1691, 0.6305], ["Si", 0.5019, 0.5007, 0.6317], ["Si", 0.6706, 0.8289, 0.6337], ["Si", 0.502, 0.0072, 0.6339], ["Si", 0.6727, 0.3344, 0.6305], ["Si", 0.8393, 0.6687, 0.6306], ["Si", 0.8294, 0.1629, 0.631], ["C", 0.1733, 0.6701, 0.6172], ["C", 0.3382, 0.004, 0.6162], ["C", 0.1673, 0.1674, 0.6168], ["C", 0.3335, 0.4979, 0.6174], ["C", 0.5025, 0.8342, 0.621], ["C", 0.5044, 0.3353, 0.6174], ["C", 0.6698, 0.6661, 0.617], ["C", 0.8327, 0.9977, 0.6173], ["C", 0.6672, 0.166, 0.6164], ["C", 0.837, 0.502, 0.6161], ["C", 0.0052, 0.8372, 0.6166], ["C", 0.9983, 0.3321, 0.6171], ["Si", 0.1686, 0.6674, 0.5735], ["Si", 0.3344, 0.0006, 0.5732], ["Si", 0.1666, 0.1668, 0.5734], ["Si", 0.3331, 0.4998, 0.5739], ["Si", 0.5003, 0.8334, 0.5752], ["Si", 0.5007, 0.3339, 0.5736], ["Si", 0.667, 0.6668, 0.5736], ["Si", 0.8326, 0.9991, 0.5737], ["Si", 0.6664, 0.166, 0.5733], ["Si", 0.8337, 0.5003, 0.573], ["Si", 0.0009, 0.8343, 0.5732], ["Si", 0.9995, 0.3329, 0.5734], ["C", 0.1667, 0.5, 0.559], ["C", 0.3333, 0.8333, 0.559], ["C", 0.1667, 1.0, 0.559], ["C", 0.3333, 0.3333, 0.559], ["C", 0.5, 0.6667, 0.559], ["C", 0.5, 0.1667, 0.559], ["C", 0.6667, 0.5, 0.559], ["C", 0.8333, 0.8333, 0.559], ["C", 0.6667, 1.0, 0.559], ["C", 0.8333, 0.3333, 0.559], ["C", 0.0, 0.6667, 0.559], ["C", 0.0, 0.1667, 0.559], ["Si", 0.1667, 0.5, 0.5154], ["Si", 0.3333, 0.8333, 0.5154], ["Si", 0.1667, 1.0, 0.5154], ["Si", 0.3333, 0.3333, 0.5154], ["Si", 0.5, 0.6667, 0.5154], ["Si", 0.5, 0.1667, 0.5154], ["Si", 0.6667, 0.5, 0.5154], ["Si", 0.8333, 0.8333, 0.5154], ["Si", 0.6667, 1.0, 0.5154], ["Si", 0.8333, 0.3333, 0.5154], ["Si", 0.0, 0.6667, 0.5154], ["Si", 0.0, 0.1667, 0.5154], ["C", 0.1667, 0.6667, 0.5009], ["C", 0.3333, 0.0, 0.5009], ["C", 0.1667, 0.1667, 0.5009], ["C", 0.3333, 0.5, 0.5009], ["C", 0.5, 0.8333, 0.5009], ["C", 0.5, 0.3333, 0.5009], ["C", 0.6667, 0.6667, 0.5009], ["C", 0.8333, 0.0, 0.5009], ["C", 0.6667, 0.1667, 0.5009], ["C", 0.8333, 0.5, 0.5009], ["C", 0.0, 0.8333, 0.5009], ["C", 0.0, 0.3333, 0.5009], ["Si", 0.1667, 0.6667, 0.4574], ["Si", 0.3333, 0.0, 0.4574], ["Si", 0.1667, 0.1667, 0.4574], ["Si", 0.3333, 0.5, 0.4574], ["Si", 0.5, 0.8333, 0.4574], ["Si", 0.5, 0.3333, 0.4574], ["Si", 0.6667, 0.6667, 0.4574], ["Si", 0.8333, 0.0, 0.4574], ["Si", 0.6667, 0.1667, 0.4574], ["Si", 0.8333, 0.5, 0.4574], ["Si", 0.0, 0.8333, 0.4574], ["Si", 0.0, 0.3333, 0.4574], ["C", 1.0, 0.5, 0.443], ["C", 0.1667, 0.8333, 0.443], ["C", 0.0, 0.0, 0.443], ["C", 0.1667, 0.3333, 0.443], ["C", 0.3333, 0.6667, 0.443], ["C", 0.3333, 0.1667, 0.443], ["C", 0.5, 0.5, 0.443], ["C", 0.6667, 0.8333, 0.443], ["C", 0.5, 1.0, 0.443], ["C", 0.6667, 0.3333, 0.443], ["C", 0.8333, 0.6667, 0.443], ["C", 0.8333, 0.1667, 0.443], ["Si", 1.0, 0.5, 0.3994], ["Si", 0.1667, 0.8333, 0.3994], ["Si", 0.0, 0.0, 0.3994], ["Si", 0.1667, 0.3333, 0.3994], ["Si", 0.3333, 0.6667, 0.3994], ["Si", 0.3333, 0.1667, 0.3994], ["Si", 0.5, 0.5, 0.3994], ["Si", 0.6667, 0.8333, 0.3994], ["Si", 0.5, 1.0, 0.3994], ["Si", 0.6667, 0.3333, 0.3994], ["Si", 0.8333, 0.6667, 0.3994], ["Si", 0.8333, 0.1667, 0.3994], ["C", 0.1667, 0.6667, 0.3848], ["C", 0.3333, 0.0, 0.3848], ["C", 0.1667, 0.1667, 0.3848], ["C", 0.3333, 0.5, 0.3848], ["C", 0.5, 0.8333, 0.3848], ["C", 0.5, 0.3333, 0.3848], ["C", 0.6667, 0.6667, 0.3848], ["C", 0.8333, 0.0, 0.3848], ["C", 0.6667, 0.1667, 0.3848], ["C", 0.8333, 0.5, 0.3848], ["C", 0.0, 0.8333, 0.3848], ["C", 0.0, 0.3333, 0.3848], ["H", 0.1667, 0.6667, 0.3602], ["H", 0.3333, 0.0, 0.3602], ["H", 0.1667, 0.1667, 0.3602], ["H", 0.3333, 0.5, 0.3602], ["H", 0.5, 0.8333, 0.3602], ["H", 0.5, 0.3333, 0.3602], ["H", 0.6667, 0.6667, 0.3602], ["H", 0.8333, 0.0, 0.3602], ["H", 0.6667, 0.1667, 0.3602], ["H", 0.8333, 0.5, 0.3602], ["H", 0.0, 0.8333, 0.3602], ["H", 0.0, 0.3333, 0.3602], ["Si", 0.0025, 0.5052, 0.0002], ["Si", 0.1669, 0.8372, 0.9991], ["Si", 0.0041, 0.0074, 0.9992], ["Si", 0.1708, 0.3388, 0.9996], ["Si", 0.3349, 0.6701, 0.9993], ["Si", 0.3343, 0.1699, 0.0003], ["Si", 0.5022, 0.5067, 0.9985], ["Si", 0.6653, 0.8348, 0.0004], ["Si", 0.5007, 0.0018, 0.0016], ["Si", 0.6695, 0.3368, 0.9974], ["Si", 0.8324, 0.6714, 0.9995], ["Si", 0.8359, 0.1711, 0.0002], ["C", 0.1685, 0.6713, 0.0137], ["C", 0.3332, 0.0027, 0.0143], ["C", 0.1687, 0.1713, 0.0148], ["C", 0.3358, 0.5041, 0.0141], ["C", 0.5003, 0.8348, 0.0152], ["C", 0.5026, 0.3381, 0.0125], ["C", 0.667, 0.6695, 0.0147], ["C", 0.8344, 0.0026, 0.0134], ["C", 0.6683, 0.1703, 0.0141], ["C", 0.8346, 0.5048, 0.0135], ["C", 0.0006, 0.8376, 0.0133], ["C", 0.0031, 0.3377, 0.0143], ["Si", 0.167, 0.6675, 0.0577], ["Si", 0.333, 0.0003, 0.058], ["Si", 0.167, 0.1676, 0.058], ["Si", 0.3339, 0.5007, 0.0577], ["Si", 0.5, 0.8331, 0.0583], ["Si", 0.5007, 0.3345, 0.0571], ["Si", 0.6664, 0.6667, 0.058], ["Si", 0.8336, 0.0005, 0.0577], ["Si", 0.6672, 0.1677, 0.0578], ["Si", 0.8332, 0.5007, 0.0574], ["Si", 0.0, 0.834, 0.0576], ["Si", 0.0007, 0.3341, 0.0579], ["C", 0.1667, 0.5, 0.0724], ["C", 0.3333, 0.8333, 0.0724], ["C", 0.1667, 1.0, 0.0724], ["C", 0.3333, 0.3333, 0.0724], ["C", 0.5, 0.6667, 0.0724], ["C", 0.5, 0.1667, 0.0724], ["C", 0.6667, 0.5, 0.0724], ["C", 0.8333, 0.8333, 0.0724], ["C", 0.6667, 1.0, 0.0724], ["C", 0.8333, 0.3333, 0.0724], ["C", 0.0, 0.6667, 0.0724], ["C", 0.0, 0.1667, 0.0724], ["Si", 0.1667, 0.5, 0.116], ["Si", 0.3333, 0.8333, 0.116], ["Si", 0.1667, 1.0, 0.116], ["Si", 0.3333, 0.3333, 0.116], ["Si", 0.5, 0.6667, 0.116], ["Si", 0.5, 0.1667, 0.116], ["Si", 0.6667, 0.5, 0.116], ["Si", 0.8333, 0.8333, 0.116], ["Si", 0.6667, 1.0, 0.116], ["Si", 0.8333, 0.3333, 0.116], ["Si", 0.0, 0.6667, 0.116], ["Si", 0.0, 0.1667, 0.116], ["C", 0.1667, 0.6667, 0.1306], ["C", 0.3333, 0.0, 0.1306], ["C", 0.1667, 0.1667, 0.1306], ["C", 0.3333, 0.5, 0.1306], ["C", 0.5, 0.8333, 0.1306], ["C", 0.5, 0.3333, 0.1306], ["C", 0.6667, 0.6667, 0.1306], ["C", 0.8333, 0.0, 0.1306], ["C", 0.6667, 0.1667, 0.1306], ["C", 0.8333, 0.5, 0.1306], ["C", 0.0, 0.8333, 0.1306], ["C", 0.0, 0.3333, 0.1306], ["Si", 0.1667, 0.6667, 0.1741], ["Si", 0.3333, 0.0, 0.1741], ["Si", 0.1667, 0.1667, 0.1741], ["Si", 0.3333, 0.5, 0.1741], ["Si", 0.5, 0.8333, 0.1741], ["Si", 0.5, 0.3333, 0.1741], ["Si", 0.6667, 0.6667, 0.1741], ["Si", 0.8333, 0.0, 0.1741], ["Si", 0.6667, 0.1667, 0.1741], ["Si", 0.8333, 0.5, 0.1741], ["Si", 0.0, 0.8333, 0.1741], ["Si", 0.0, 0.3333, 0.1741], ["C", 1.0, 0.5, 0.1884], ["C", 0.1667, 0.8333, 0.1884], ["C", 0.0, 0.0, 0.1884], ["C", 0.1667, 0.3333, 0.1884], ["C", 0.3333, 0.6667, 0.1884], ["C", 0.3333, 0.1667, 0.1884], ["C", 0.5, 0.5, 0.1884], ["C", 0.6667, 0.8333, 0.1884], ["C", 0.5, 1.0, 0.1884], ["C", 0.6667, 0.3333, 0.1884], ["C", 0.8333, 0.6667, 0.1884], ["C", 0.8333, 0.1667, 0.1884], ["Si", 1.0, 0.5, 0.2321], ["Si", 0.1667, 0.8333, 0.2321], ["Si", 0.0, 0.0, 0.2321], ["Si", 0.1667, 0.3333, 0.2321], ["Si", 0.3333, 0.6667, 0.2321], ["Si", 0.3333, 0.1667, 0.2321], ["Si", 0.5, 0.5, 0.2321], ["Si", 0.6667, 0.8333, 0.2321], ["Si", 0.5, 1.0, 0.2321], ["Si", 0.6667, 0.3333, 0.2321], ["Si", 0.8333, 0.6667, 0.2321], ["Si", 0.8333, 0.1667, 0.2321], ["C", 0.1667, 0.6667, 0.2466], ["C", 0.3333, 0.0, 0.2466], ["C", 0.1667, 0.1667, 0.2466], ["C", 0.3333, 0.5, 0.2466], ["C", 0.5, 0.8333, 0.2466], ["C", 0.5, 0.3333, 0.2466], ["C", 0.6667, 0.6667, 0.2466], ["C", 0.8333, 0.0, 0.2466], ["C", 0.6667, 0.1667, 0.2466], ["C", 0.8333, 0.5, 0.2466], ["C", 0.0, 0.8333, 0.2466], ["C", 0.0, 0.3333, 0.2466], ["H", 0.1667, 0.6667, 0.2712], ["H", 0.3333, 0.0, 0.2712], ["H", 0.1667, 0.1667, 0.2712], ["H", 0.3333, 0.5, 0.2712], ["H", 0.5, 0.8333, 0.2712], ["H", 0.5, 0.3333, 0.2712], ["H", 0.6667, 0.6667, 0.2712], ["H", 0.8333, 0.0, 0.2712], ["H", 0.6667, 0.1667, 0.2712], ["H", 0.8333, 0.5, 0.2712], ["H", 0.0, 0.8333, 0.2712], ["H", 0.0, 0.3333, 0.2712], ["N", 0.5256, 0.4508, 0.7869], ["O", 0.9991, 0.4989, 0.962], ["N", 0.8622, 0.3308, 0.8942], ["O", 0.3997, 0.8377, 0.7801], ["Ta", 0.3695, 0.0747, 0.7025], ["Ta", 0.6902, 0.5587, 0.8189], ["O", 0.3526, 0.861, 0.9074], ["Ta", 0.502, 0.3813, 0.8797], ["O", 0.0337, 0.7072, 0.9011], ["O", 0.2838, 0.5264, 0.7987], ["N", 0.9274, 0.0992, 0.7845], ["Ta", 0.485, 0.5909, 0.7077], ["O", 0.8332, 0.7456, 0.8337], ["O", 0.9677, 0.756, 0.7251], ["N", 0.8796, 0.3069, 0.8327], ["N", 0.1355, 0.3138, 0.6711], ["O", 0.6682, 0.0029, 0.9188], ["O", 0.9247, 0.039, 0.8524], ["O", 0.9401, 0.3181, 0.7097], ["O", 0.3328, 0.1659, 0.6676], ["Ta", 0.518, 0.0466, 0.7594], ["Ta", 0.1106, 0.1087, 0.7584], ["O", 0.4454, 0.7561, 0.8361], ["O", 0.7959, 0.4379, 0.726], ["O", 0.6758, 0.2537, 0.7754], ["O", 0.7939, 0.8475, 0.905], ["Ta", 0.0374, 0.6944, 0.6915], ["N", 0.3405, 0.6715, 0.9596], ["O", 0.5135, 0.5259, 0.8438], ["O", 0.554, 0.2447, 0.8908], ["Ta", 0.8459, 0.3417, 0.9404], ["O", 0.6856, 0.8067, 0.6714], ["O", 0.2159, 0.0656, 0.7264], ["Ta", 0.4842, 0.8482, 0.9349], ["O", 0.815, 0.6809, 0.9615], ["N", 0.867, 0.6809, 0.6695], ["N", 0.1004, 0.6089, 0.7232], ["N", 0.6946, 0.4254, 0.8453], ["O", 0.9679, 0.4054, 0.7703], ["Ta", 0.1762, 0.8605, 0.9175], ["O", 0.4995, 0.0399, 0.6706], ["Ta", 0.7349, 0.2558, 0.7038], ["N", 0.8904, 0.9742, 0.7257], ["N", 0.6806, 0.6183, 0.7236], ["O", 0.988, 0.0056, 0.6692], ["O", 0.3205, 0.1638, 0.9623], ["O", 0.5098, 0.5287, 0.9602], ["N", 0.3491, 0.2477, 0.8468], ["O", 0.1321, 0.5877, 0.8438], ["O", 0.0145, 0.1628, 0.9039], ["O", 0.024, 0.0316, 0.9616], ["Ta", 0.7322, 0.9281, 0.7566], ["O", 0.1082, 0.2501, 0.7308], ["O", 0.1609, 0.84, 0.9612], ["Ta", 0.3171, 0.0803, 0.8194], ["O", 0.3896, 0.9346, 0.7258], ["O", 0.3091, 0.5304, 0.73], ["Ta", 0.8152, 0.7864, 0.7018], ["N", 0.1204, 0.9975, 0.8362], ["Ta", 0.8393, 0.2312, 0.7924], ["Ta", 0.6809, 0.6836, 0.9327], ["O", 0.4918, 0.9835, 0.9643], ["Ta", 0.8158, 0.0252, 0.8921], ["O", 0.446, 0.404, 0.7255], ["Ta", 0.7083, 0.257, 0.8618], ["Ta", 0.6116, 0.4269, 0.7465], ["O", 0.3152, 0.8979, 0.8303], ["O", 0.5024, 0.5094, 0.6689], ["Ta", 0.9261, 0.9313, 0.8135], ["O", 0.849, 0.1887, 0.9622], ["N", 0.1893, 0.3467, 0.9595], ["Ta", 0.0517, 0.4199, 0.8657], ["O", 0.8124, 0.1457, 0.6694], ["O", 0.65, 0.5432, 0.9037], ["O", 0.7449, 0.8074, 0.7862], ["O", 0.7964, 0.5589, 0.7785], ["O", 0.1497, 0.3258, 0.8503], ["N", 0.6535, 0.0176, 0.7907], ["N", 0.6817, 0.044, 0.8608], ["Ta", 0.9823, 0.1595, 0.6963], ["O", 0.0173, 0.523, 0.6674], ["Ta", 0.5373, 0.9578, 0.8299], ["Ta", 0.276, 0.6985, 0.8089], ["O", 0.5827, 0.7867, 0.731], ["Ta", 0.143, 0.1396, 0.867], ["Ta", 0.9727, 0.5767, 0.7589], ["N", 0.5403, 0.2188, 0.7244], ["Ta", 0.3119, 0.5053, 0.9313], ["O", 0.6965, 0.0863, 0.7312], ["O", 0.0381, 0.9246, 0.7798], ["O", 0.1751, 0.4956, 0.9025], ["O", 0.1066, 0.6897, 0.7881], ["O", 0.698, 0.3329, 0.6676], ["O", 0.5253, 0.1383, 0.8329], ["Ta", 0.1842, 0.1749, 0.9361], ["O", 0.5007, 0.6842, 0.914], ["N", 0.175, 0.0351, 0.9023], ["N", 0.3228, 0.6266, 0.6743], ["N", 0.2447, 0.2187, 0.79], ["Ta", 0.3549, 0.4005, 0.8113], ["N", 0.6884, 0.3373, 0.9583], ["O", 0.3785, 0.0785, 0.7785], ["Ta", 0.1659, 0.4885, 0.7003], ["N", 0.3336, 0.3432, 0.9067], ["O", 0.6528, 0.8249, 0.9623], ["O", 0.1871, 0.8514, 0.6688]]}, "structure_after_r2scan": {"lattice_angstrom": [[9.228, 5.328, 0.0], [-9.228, 5.328, 0.0], [0.0, 0.0, 43.402]], "sites_fractional": [["Si", 0.0009, 0.5011, 0.6297], ["Si", 0.1721, 0.8379, 0.63], ["Si", 0.9993, 0.9998, 0.6311], ["Si", 0.1623, 0.3283, 0.6326], ["Si", 0.3319, 0.6592, 0.6347], ["Si", 0.3332, 0.167, 0.6308], ["Si", 0.4995, 0.4987, 0.6316], ["Si", 0.6691, 0.828, 0.6331], ["Si", 0.5021, 0.0061, 0.6341], ["Si", 0.6708, 0.3326, 0.6308], ["Si", 0.836, 0.6655, 0.6305], ["Si", 0.8271, 0.16, 0.6306], ["C", 0.1705, 0.6684, 0.6174], ["C", 0.3367, 0.0018, 0.6168], ["C", 0.166, 0.1656, 0.617], ["C", 0.3312, 0.4958, 0.6176], ["C", 0.5005, 0.8328, 0.6212], ["C", 0.5024, 0.3334, 0.6177], ["C", 0.6673, 0.664, 0.6169], ["C", 0.8317, 0.9963, 0.6169], ["C", 0.6656, 0.1648, 0.6163], ["C", 0.8344, 0.4995, 0.6161], ["C", 0.0029, 0.835, 0.6168], ["C", 0.9967, 0.3307, 0.6174], ["Si", 0.1682, 0.6672, 0.5736], ["Si", 0.3343, 0.0002, 0.5734], ["Si", 0.1664, 0.1667, 0.5735], ["Si", 0.3325, 0.4991, 0.574], ["Si", 0.4999, 0.8332, 0.5751], ["Si", 0.5005, 0.3335, 0.5737], ["Si", 0.6667, 0.6662, 0.5735], ["Si", 0.8326, 0.9989, 0.5735], ["Si", 0.6661, 0.1659, 0.5733], ["Si", 0.8332, 0.4997, 0.573], ["Si", 0.0006, 0.834, 0.5733], ["Si", 0.9992, 0.3327, 0.5736], ["C", 0.1667, 0.5, 0.559], ["C", 0.3333, 0.8333, 0.559], ["C", 0.1667, 1.0, 0.559], ["C", 0.3333, 0.3333, 0.559], ["C", 0.5, 0.6667, 0.559], ["C", 0.5, 0.1667, 0.559], ["C", 0.6667, 0.5, 0.559], ["C", 0.8333, 0.8333, 0.559], ["C", 0.6667, 1.0, 0.559], ["C", 0.8333, 0.3333, 0.559], ["C", 0.0, 0.6667, 0.559], ["C", 0.0, 0.1667, 0.559], ["Si", 0.1667, 0.5, 0.5154], ["Si", 0.3333, 0.8333, 0.5154], ["Si", 0.1667, 1.0, 0.5154], ["Si", 0.3333, 0.3333, 0.5154], ["Si", 0.5, 0.6667, 0.5154], ["Si", 0.5, 0.1667, 0.5154], ["Si", 0.6667, 0.5, 0.5154], ["Si", 0.8333, 0.8333, 0.5154], ["Si", 0.6667, 1.0, 0.5154], ["Si", 0.8333, 0.3333, 0.5154], ["Si", 0.0, 0.6667, 0.5154], ["Si", 0.0, 0.1667, 0.5154], ["C", 0.1667, 0.6667, 0.5009], ["C", 0.3333, 0.0, 0.5009], ["C", 0.1667, 0.1667, 0.5009], ["C", 0.3333, 0.5, 0.5009], ["C", 0.5, 0.8333, 0.5009], ["C", 0.5, 0.3333, 0.5009], ["C", 0.6667, 0.6667, 0.5009], ["C", 0.8333, 0.0, 0.5009], ["C", 0.6667, 0.1667, 0.5009], ["C", 0.8333, 0.5, 0.5009], ["C", 0.0, 0.8333, 0.5009], ["C", 0.0, 0.3333, 0.5009], ["Si", 0.1667, 0.6667, 0.4574], ["Si", 0.3333, 0.0, 0.4574], ["Si", 0.1667, 0.1667, 0.4574], ["Si", 0.3333, 0.5, 0.4574], ["Si", 0.5, 0.8333, 0.4574], ["Si", 0.5, 0.3333, 0.4574], ["Si", 0.6667, 0.6667, 0.4574], ["Si", 0.8333, 0.0, 0.4574], ["Si", 0.6667, 0.1667, 0.4574], ["Si", 0.8333, 0.5, 0.4574], ["Si", 0.0, 0.8333, 0.4574], ["Si", 0.0, 0.3333, 0.4574], ["C", 1.0, 0.5, 0.443], ["C", 0.1667, 0.8333, 0.443], ["C", 0.0, 0.0, 0.443], ["C", 0.1667, 0.3333, 0.443], ["C", 0.3333, 0.6667, 0.443], ["C", 0.3333, 0.1667, 0.443], ["C", 0.5, 0.5, 0.443], ["C", 0.6667, 0.8333, 0.443], ["C", 0.5, 1.0, 0.443], ["C", 0.6667, 0.3333, 0.443], ["C", 0.8333, 0.6667, 0.443], ["C", 0.8333, 0.1667, 0.443], ["Si", 1.0, 0.5, 0.3994], ["Si", 0.1667, 0.8333, 0.3994], ["Si", 0.0, 0.0, 0.3994], ["Si", 0.1667, 0.3333, 0.3994], ["Si", 0.3333, 0.6667, 0.3994], ["Si", 0.3333, 0.1667, 0.3994], ["Si", 0.5, 0.5, 0.3994], ["Si", 0.6667, 0.8333, 0.3994], ["Si", 0.5, 1.0, 0.3994], ["Si", 0.6667, 0.3333, 0.3994], ["Si", 0.8333, 0.6667, 0.3994], ["Si", 0.8333, 0.1667, 0.3994], ["C", 0.1667, 0.6667, 0.3848], ["C", 0.3333, 0.0, 0.3848], ["C", 0.1667, 0.1667, 0.3848], ["C", 0.3333, 0.5, 0.3848], ["C", 0.5, 0.8333, 0.3848], ["C", 0.5, 0.3333, 0.3848], ["C", 0.6667, 0.6667, 0.3848], ["C", 0.8333, 0.0, 0.3848], ["C", 0.6667, 0.1667, 0.3848], ["C", 0.8333, 0.5, 0.3848], ["C", 0.0, 0.8333, 0.3848], ["C", 0.0, 0.3333, 0.3848], ["H", 0.1667, 0.6667, 0.3602], ["H", 0.3333, 0.0, 0.3602], ["H", 0.1667, 0.1667, 0.3602], ["H", 0.3333, 0.5, 0.3602], ["H", 0.5, 0.8333, 0.3602], ["H", 0.5, 0.3333, 0.3602], ["H", 0.6667, 0.6667, 0.3602], ["H", 0.8333, 0.0, 0.3602], ["H", 0.6667, 0.1667, 0.3602], ["H", 0.8333, 0.5, 0.3602], ["H", 0.0, 0.8333, 0.3602], ["H", 0.0, 0.3333, 0.3602], ["Si", 0.9998, 0.5016, 0.0003], ["Si", 0.1643, 0.8336, 0.9994], ["Si", 0.0013, 0.0038, 0.9999], ["Si", 0.1684, 0.3349, 0.9999], ["Si", 0.3316, 0.666, 0.9993], ["Si", 0.3322, 0.1661, 0.0006], ["Si", 0.4995, 0.5029, 0.9988], ["Si", 0.6626, 0.8314, 0.0003], ["Si", 0.4981, 0.9977, 0.0016], ["Si", 0.6679, 0.3335, 0.9977], ["Si", 0.8298, 0.6683, 0.9996], ["Si", 0.8337, 0.1681, 0.0005], ["C", 0.1659, 0.6681, 0.0138], ["C", 0.3314, 0.9996, 0.0144], ["C", 0.1669, 0.1681, 0.0151], ["C", 0.3336, 0.501, 0.0143], ["C", 0.4981, 0.8317, 0.0153], ["C", 0.5006, 0.3349, 0.0126], ["C", 0.6648, 0.6667, 0.0148], ["C", 0.832, 0.9997, 0.0135], ["C", 0.6656, 0.1665, 0.0142], ["C", 0.8326, 0.5023, 0.0136], ["C", 0.9983, 0.8345, 0.0135], ["C", 0.001, 0.3348, 0.0145], ["Si", 0.1666, 0.6669, 0.0577], ["Si", 0.3326, 0.9997, 0.058], ["Si", 0.1667, 0.1671, 0.0582], ["Si", 0.3335, 0.5002, 0.0578], ["Si", 0.4996, 0.8324, 0.0582], ["Si", 0.5004, 0.3339, 0.0572], ["Si", 0.6659, 0.6663, 0.058], ["Si", 0.8329, 0.9998, 0.0577], ["Si", 0.6666, 0.1669, 0.0577], ["Si", 0.8329, 0.5004, 0.0574], ["Si", 0.9996, 0.8334, 0.0576], ["Si", 0.0005, 0.3337, 0.0579], ["C", 0.1667, 0.5, 0.0724], ["C", 0.3333, 0.8333, 0.0724], ["C", 0.1667, 1.0, 0.0724], ["C", 0.3333, 0.3333, 0.0724], ["C", 0.5, 0.6667, 0.0724], ["C", 0.5, 0.1667, 0.0724], ["C", 0.6667, 0.5, 0.0724], ["C", 0.8333, 0.8333, 0.0724], ["C", 0.6667, 1.0, 0.0724], ["C", 0.8333, 0.3333, 0.0724], ["C", 0.0, 0.6667, 0.0724], ["C", 0.0, 0.1667, 0.0724], ["Si", 0.1667, 0.5, 0.116], ["Si", 0.3333, 0.8333, 0.116], ["Si", 0.1667, 1.0, 0.116], ["Si", 0.3333, 0.3333, 0.116], ["Si", 0.5, 0.6667, 0.116], ["Si", 0.5, 0.1667, 0.116], ["Si", 0.6667, 0.5, 0.116], ["Si", 0.8333, 0.8333, 0.116], ["Si", 0.6667, 1.0, 0.116], ["Si", 0.8333, 0.3333, 0.116], ["Si", 0.0, 0.6667, 0.116], ["Si", 0.0, 0.1667, 0.116], ["C", 0.1667, 0.6667, 0.1306], ["C", 0.3333, 0.0, 0.1306], ["C", 0.1667, 0.1667, 0.1306], ["C", 0.3333, 0.5, 0.1306], ["C", 0.5, 0.8333, 0.1306], ["C", 0.5, 0.3333, 0.1306], ["C", 0.6667, 0.6667, 0.1306], ["C", 0.8333, 0.0, 0.1306], ["C", 0.6667, 0.1667, 0.1306], ["C", 0.8333, 0.5, 0.1306], ["C", 0.0, 0.8333, 0.1306], ["C", 0.0, 0.3333, 0.1306], ["Si", 0.1667, 0.6667, 0.1741], ["Si", 0.3333, 0.0, 0.1741], ["Si", 0.1667, 0.1667, 0.1741], ["Si", 0.3333, 0.5, 0.1741], ["Si", 0.5, 0.8333, 0.1741], ["Si", 0.5, 0.3333, 0.1741], ["Si", 0.6667, 0.6667, 0.1741], ["Si", 0.8333, 0.0, 0.1741], ["Si", 0.6667, 0.1667, 0.1741], ["Si", 0.8333, 0.5, 0.1741], ["Si", 0.0, 0.8333, 0.1741], ["Si", 0.0, 0.3333, 0.1741], ["C", 1.0, 0.5, 0.1884], ["C", 0.1667, 0.8333, 0.1884], ["C", 0.0, 0.0, 0.1884], ["C", 0.1667, 0.3333, 0.1884], ["C", 0.3333, 0.6667, 0.1884], ["C", 0.3333, 0.1667, 0.1884], ["C", 0.5, 0.5, 0.1884], ["C", 0.6667, 0.8333, 0.1884], ["C", 0.5, 1.0, 0.1884], ["C", 0.6667, 0.3333, 0.1884], ["C", 0.8333, 0.6667, 0.1884], ["C", 0.8333, 0.1667, 0.1884], ["Si", 1.0, 0.5, 0.2321], ["Si", 0.1667, 0.8333, 0.2321], ["Si", 0.0, 0.0, 0.2321], ["Si", 0.1667, 0.3333, 0.2321], ["Si", 0.3333, 0.6667, 0.2321], ["Si", 0.3333, 0.1667, 0.2321], ["Si", 0.5, 0.5, 0.2321], ["Si", 0.6667, 0.8333, 0.2321], ["Si", 0.5, 1.0, 0.2321], ["Si", 0.6667, 0.3333, 0.2321], ["Si", 0.8333, 0.6667, 0.2321], ["Si", 0.8333, 0.1667, 0.2321], ["C", 0.1667, 0.6667, 0.2466], ["C", 0.3333, 0.0, 0.2466], ["C", 0.1667, 0.1667, 0.2466], ["C", 0.3333, 0.5, 0.2466], ["C", 0.5, 0.8333, 0.2466], ["C", 0.5, 0.3333, 0.2466], ["C", 0.6667, 0.6667, 0.2466], ["C", 0.8333, 0.0, 0.2466], ["C", 0.6667, 0.1667, 0.2466], ["C", 0.8333, 0.5, 0.2466], ["C", 0.0, 0.8333, 0.2466], ["C", 0.0, 0.3333, 0.2466], ["H", 0.1667, 0.6667, 0.2712], ["H", 0.3333, 0.0, 0.2712], ["H", 0.1667, 0.1667, 0.2712], ["H", 0.3333, 0.5, 0.2712], ["H", 0.5, 0.8333, 0.2712], ["H", 0.5, 0.3333, 0.2712], ["H", 0.6667, 0.6667, 0.2712], ["H", 0.8333, 0.0, 0.2712], ["H", 0.6667, 0.1667, 0.2712], ["H", 0.8333, 0.5, 0.2712], ["H", 0.0, 0.8333, 0.2712], ["H", 0.0, 0.3333, 0.2712], ["N", 0.5135, 0.4284, 0.7866], ["O", 0.9966, 0.4925, 0.9621], ["N", 0.8496, 0.3095, 0.8939], ["O", 0.3782, 0.8089, 0.7786], ["Ta", 0.3556, 0.0602, 0.702], ["Ta", 0.6818, 0.5367, 0.8178], ["O", 0.3458, 0.85, 0.9074], ["Ta", 0.4917, 0.3676, 0.88], ["O", 0.0224, 0.694, 0.9029], ["O", 0.2723, 0.5036, 0.7998], ["N", 0.9098, 0.0642, 0.7858], ["Ta", 0.467, 0.5683, 0.7084], ["O", 0.8199, 0.7204, 0.8348], ["O", 0.9651, 0.7702, 0.7227], ["N", 0.869, 0.2871, 0.8335], ["N", 0.1282, 0.3089, 0.672], ["O", 0.664, 0.9952, 0.9191], ["O", 0.9164, 0.0153, 0.8525], ["O", 0.9219, 0.2981, 0.7097], ["O", 0.3293, 0.1615, 0.6681], ["Ta", 0.4995, 0.0148, 0.758], ["Ta", 0.0969, 0.0852, 0.7592], ["O", 0.43, 0.732, 0.8365], ["O", 0.7764, 0.4063, 0.7279], ["O", 0.6682, 0.2223, 0.7775], ["O", 0.7858, 0.8364, 0.9056], ["Ta", 0.0289, 0.6946, 0.6925], ["N", 0.335, 0.6638, 0.9597], ["O", 0.5041, 0.5041, 0.8435], ["O", 0.5468, 0.2331, 0.8919], ["Ta", 0.844, 0.3364, 0.9403], ["O", 0.6834, 0.8075, 0.6706], ["O", 0.2055, 0.0504, 0.7268], ["Ta", 0.4788, 0.8401, 0.935], ["O", 0.8101, 0.6747, 0.9616], ["N", 0.8598, 0.6735, 0.6696], ["N", 0.0764, 0.5928, 0.7241], ["N", 0.6863, 0.4038, 0.8447], ["O", 0.9631, 0.3598, 0.7704], ["Ta", 0.1691, 0.8482, 0.918], ["O", 0.5061, 0.0413, 0.6715], ["Ta", 0.7144, 0.2261, 0.702], ["N", 0.8735, 0.9593, 0.7259], ["N", 0.6691, 0.5965, 0.7234], ["O", 0.9871, 0.0037, 0.6691], ["O", 0.317, 0.1577, 0.9626], ["O", 0.5051, 0.5208, 0.9605], ["N", 0.3388, 0.2263, 0.8474], ["O", 0.1226, 0.5688, 0.8451], ["O", 0.0071, 0.1487, 0.9036], ["O", 0.0189, 0.0257, 0.9622], ["Ta", 0.7192, 0.9002, 0.7582], ["O", 0.0921, 0.2264, 0.7324], ["O", 0.1574, 0.8338, 0.9616], ["Ta", 0.3046, 0.0589, 0.8197], ["O", 0.3677, 0.9118, 0.7245], ["O", 0.288, 0.5125, 0.7295], ["Ta", 0.7974, 0.7714, 0.7016], ["N", 0.1104, 0.9717, 0.8375], ["Ta", 0.8221, 0.198, 0.794], ["Ta", 0.6728, 0.6715, 0.9328], ["O", 0.4869, 0.9756, 0.9643], ["Ta", 0.8073, 0.0128, 0.8917], ["O", 0.4278, 0.3836, 0.7254], ["Ta", 0.692, 0.2365, 0.8622], ["Ta", 0.5979, 0.4092, 0.7457], ["O", 0.2987, 0.8705, 0.8293], ["O", 0.4972, 0.5052, 0.669], ["Ta", 0.9172, 0.9038, 0.8143], ["O", 0.8465, 0.1853, 0.9626], ["N", 0.1851, 0.3391, 0.9598], ["Ta", 0.0373, 0.3967, 0.8652], ["O", 0.8034, 0.1336, 0.6688], ["O", 0.6401, 0.5307, 0.9036], ["O", 0.7332, 0.7755, 0.7861], ["O", 0.7837, 0.5304, 0.7785], ["O", 0.1414, 0.3062, 0.851], ["N", 0.6347, 0.983, 0.7903], ["N", 0.6699, 0.0203, 0.86], ["Ta", 0.9747, 0.1488, 0.6967], ["O", 0.0119, 0.5196, 0.6677], ["Ta", 0.5213, 0.9306, 0.8299], ["Ta", 0.2569, 0.6737, 0.8086], ["O", 0.572, 0.7617, 0.7303], ["Ta", 0.133, 0.1192, 0.8671], ["Ta", 0.9498, 0.5203, 0.7594], ["N", 0.5251, 0.1978, 0.7249], ["Ta", 0.3024, 0.4962, 0.9309], ["O", 0.6756, 0.0601, 0.7305], ["O", 0.0311, 0.9011, 0.7807], ["O", 0.1587, 0.4763, 0.9034], ["O", 0.0803, 0.6432, 0.789], ["O", 0.6942, 0.3293, 0.6681], ["O", 0.5064, 0.1097, 0.8355], ["Ta", 0.1784, 0.1654, 0.937], ["O", 0.4929, 0.6746, 0.9144], ["N", 0.17, 0.0262, 0.9034], ["N", 0.3128, 0.6209, 0.6742], ["N", 0.2314, 0.1933, 0.791], ["Ta", 0.3446, 0.379, 0.8116], ["N", 0.6887, 0.3324, 0.9586], ["O", 0.3747, 0.0598, 0.7793], ["Ta", 0.1536, 0.4843, 0.6985], ["N", 0.3291, 0.3363, 0.9072], ["O", 0.6468, 0.8171, 0.9623], ["O", 0.1844, 0.8493, 0.6694]]}, "definitions": "The barrier for holes is the channel's valence edge less the insulator's, and that for electrons is the insulator's conduction edge less the channel's. By our own rule, the glass's valence edge passes over one filled level for every 20 anions, which in oxides usually puts it 0.2 to 0.7 eV under the highest, and with nitrogen can put it further. Its conduction edge passes over up to as many empty levels that are spread over fewer than ten atoms.", "run_times": ["r²SCAN and HSE06 on the channel's crystal (8 atoms): 8 s on 16 vCPUs (Intel Xeon).", "melt, quench and vibrations of the glass with PET-MAD, 6 runs (98 atoms): 1,614 to 2,679 s each on 4 vCPUs (AMD EPYC).", "r²SCAN relaxation of the glass in the DFT code, 6 runs (98 atoms): 198 to 735 s each on 16 vCPUs (AMD EPYC, Intel Xeon).", "levels of the glass in the DFT code, once with HSE06 and twice with dielectric-dependent PBE0, 6 runs (98 atoms): 195 to 745 s each on 16 vCPUs (AMD EPYC, Intel Xeon).", "melt and quench of the insulator on the channel with PET-MAD, 10 runs (274 atoms): 684 to 1,624 s each on 16 vCPUs (AMD EPYC, Intel Xeon).", "r²SCAN relaxation of the stack in the DFT code, 10 runs (370 atoms): 190 to 437 s each on 16 vCPUs (AMD EPYC, Intel Xeon)."]}